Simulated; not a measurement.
{"formula": "Sr3SnO", "space_group": "Pm-3m", "property": "doping limits", "method": {"name": "r²SCAN+rVV10 supercells of the charged native defects, at one k-point, corrected for their size, and set against HSE06's band edges", "program": "VASP 6.6.1, with our DFT code for the band edges and the permittivity, and pydefect 0.10.1 for the correction", "known_error": "Where two crystals' limits differed by 0.75 eV or more, the one with the lower value had reached the higher measured carrier density in 26 of 26 p-type pairs, mostly against three oxides, and 36 of 47 n-type ones, and in wide gaps the limits can be too hopeful by 0.7 eV or more."}, "notes": ["A limit is the Fermi level at which the first of these native defects costs nothing, and says nothing of whether a dopant dissolves or is shallow.", "The values leave out spin–orbit coupling."], "caution": "The crystal's structure or ground state is in some doubt; see the notes after the results.", "structure": {"cell": {"a": 5.121}, "sites": [["Sr", "3c", 0, 0.5, 0.5], ["Sn", "1a", 0, 0, 0], ["O", "1b", 0.5, 0.5, 0.5]], "relaxed_in": "r²SCAN+rVV10", "starting_structure": "a calculated one from the Materials Project"}, "values": {"host_band_gap_eV": 0.16, "p_type_limit_above_valence_band_eV": -1.27, "n_type_limit_below_conduction_band_eV": -0.61, "growth_for_these_limits": "the best for each doping"}, "ground_state": {"method": "r²SCAN+rVV10", "program": "our DFT code", "energy_above_hull_meV_per_atom": 0, "magnetic_order": "none"}, "notes_on_the_results": {"notes": ["The limits are from vacancies of Sr, Sn and O; interstitial Sr, Sn and O; the antisites O on Sn, O on Sr, Sn on Sr, Sr on O, Sr on Sn and Sn on O. Net charges are in brackets, with any spin. With its electrons paired, each is taken at its usual charges, or, if it has none, at growing charges of both signs, up to one that is too great for it, and beyond 4 only as far as its ions' full charges lead. Unpaired electrons are tried where one of those states has a level for them. A listed state needn't be the defect's stable one anywhere in the gap, and at a high charge may include carriers that the host traps beside it. The supercell has 50 atoms, and its images lie 11.5 Å apart. There, at one mean-value k-point, away from Γ, VASP relaxed 108 defect structures with PBEsol, and then, with r²SCAN+rVV10, each defect's best at each charge that it held. A relaxation stops, often at its first step in the second functional, once it is predicted to gain under 4 meV more in the first or 8 meV in the second, and that gain is counted. One that runs out of steps may have up to 50 meV left. The size correction (after Kumagai and Oba) uses a static permittivity of 47, from our DFT code's perturbation theory with r²SCAN. That functional gives this crystal next to no gap, so the permittivity is a rough one, from a coarse k-mesh that avoids the points of high symmetry.", "Aligned by the mean electrostatic potential, HSE06's valence-band top lies 0.12 eV below r²SCAN+rVV10's, and its conduction-band bottom 0.04 eV above r²SCAN+rVV10's, whose gap is 0.00 eV with the supercell's settings. Since its bands meet or nearly do, r²SCAN+rVV10's edges needn't be the same states as HSE06's, so whatever rests on them is rough. The chemical potentials are bounded by the crystal's competing phases, calculated in our DFT code with r²SCAN+rVV10 at 0 K, and by O₂ at 1000 K and 1 bar, with free energies from CODATA and the NIST-JANAF tables. Any lower form of its own formula is ignored.", "p-type limit: −1.27 eV, counted from the valence-band top into the gap, and so inside the band. Only with the Fermi level there would the Sn vacancy (3+, spin 1/2) cost nothing. This is in the growth that favours p-type doping most, with chemical potentials, counted from the elements at 0 K, of −1.00 eV for Sr, −0.64 eV for Sn and −5.09 eV for O, in equilibrium with solid SrO from the Materials Project and solid SrSn from the Materials Project.", "In that growth, with the Fermi level at the valence-band top, the formation energies, in the order in which the donors would pin it, are 3.82 eV for the Sn vacancy (3+, spin 1/2), 6.21 eV for interstitial Sn (4+), 3.21 eV for the Sn vacancy (2+), 7.02 eV for Sr on Sn (4+), 1.90 eV for the O vacancy (+, spin 1/2), 4.26 eV for O on Sn (2+), 6.70 eV for Sr on Sn (3+, spin 1/2), 4.66 eV for interstitial Sn (2+), 10.25 eV for Sr on O (4+), 5.62 eV for interstitial Sr (2+), 6.47 eV for Sr on Sn (2+, spin 1), 10.03 eV for Sr on O (3+, spin 1/2), 3.66 eV for interstitial Sn (+, spin 1/2), 3.94 eV for O on Sn (+, spin 1/2), 10.06 eV for Sr on O (2+, spin 1), 6.49 eV for Sr on Sn (+, spin 3/2) and 10.14 eV for Sr on O (+, spin 3/2). Where a defect costs more at a greater charge, by these energies it never takes that charge with the Fermi level in the gap. For a lower form of Sr on O (2+, spin 1) there is only a rough estimate from PBEsol, by which it would pin the Fermi level later. Around the Sn vacancy (3+, spin 1/2), its 12 nearest Sr (at first 3.62 Å away) move about 0.15 Å outwards.", "n-type limit: −0.61 eV, counted from the conduction-band bottom into the gap, and so inside the band. Only with the Fermi level there would the Sr vacancy (2−) cost nothing. This is in the growth that favours n-type doping most, with chemical potentials, counted from the elements at 0 K, of 0.00 eV for Sr, −2.63 eV for Sn and −6.09 eV for O, in equilibrium with elemental Sr and solid SrO from the Materials Project.", "In that growth, with the Fermi level at the conduction-band bottom, the formation energies, in the order in which the acceptors would pin it, are 1.22 eV for the Sr vacancy (2−), 5.20 eV for O on Sr (4−), 4.83 eV for O on Sr (3−, spin 1/2), 7.05 eV for Sn on Sr (4−), 6.39 eV for Sn on Sr (3−, spin 1/2), 4.45 eV for O on Sr (2−), 5.08 eV for interstitial Sn (2−), 5.17 eV for Sr on Sn (2−), 5.92 eV for Sn on Sr (2−), 3.00 eV for interstitial O (−, spin 1/2), 7.05 eV for Sn on O (2−), 3.96 eV for Sr on Sn (−, spin 3/2), 9.47 eV for Sr on O (2−), 5.08 eV for interstitial Sn (−, spin 1/2), 5.45 eV for Sn on Sr (−, spin 1/2), 6.97 eV for Sn on O (−, spin 1/2) and 9.00 eV for Sr on O (−, spin 1/2). Where a defect costs more at a greater charge, by these energies it never takes that charge with the Fermi level in the gap. Around the Sr vacancy (2−), its 2 nearest O (at first 2.56 Å away) move about 0.15 Å outwards.", "The O vacancy (2+), the Sn vacancy (4+), interstitial Sn (3+), O on Sr (2+), O on Sr (+), Sn on Sr (2+), Sn on Sr (+), Sr on Sn (6+) and Sr on Sn (5+) are left out, since each doesn't hold that charge here, and takes electrons from the valence band or from distant atoms. The Sn vacancy (4−), the Sn vacancy (2−), the Sn vacancy (3−), the Sn vacancy (−), interstitial O (2−), interstitial Sn (4−), interstitial Sn (3−), Sn on Sr (6−), Sn on Sr (5−), Sr on O (4−), Sr on O (3−), Sr on Sn (4−) and Sr on Sn (3−) are left out, since each doesn't hold that charge here, and gives electrons to the conduction band or to distant atoms. Whether a defect holds a charge was tested only in PBEsol or r²SCAN, so a state that is left out might be held with the Fermi level between r²SCAN's band edge and HSE06's. The p-type limit lies beyond r²SCAN's own band edge, so such a state could pin the Fermi level sooner. A hole or an electron in a wide orbital that is made of a band's own states is taken to move with that band's edge from r²SCAN to HSE06. The formation energies above include that change, which is 0.48 eV for interstitial Sn (2+), 0.04 eV for O on Sr (3−, spin 1/2), 0.08 eV for Sn on Sr (2−), 0.08 eV for Sn on Sr (4−), 0.04 eV for Sn on Sr (−, spin 1/2), 0.08 eV for Sn on Sr (3−, spin 1/2), 0.08 eV for Sr on O (−, spin 1/2), 0.16 eV for Sr on Sn (2−) and 0.04 eV for Sr on Sn (−, spin 3/2). Far inside a band, a charge state that wasn't calculated can form first. So may one that the defect doesn't hold at the band's edge. Such a limit can therefore be too hopeful, by up to about 1 eV.", "The remaining notes are on the crystal's structure and ground state.", "The ground state's bands, in r²SCAN+rVV10, touch or overlap only slightly, and that functional can close a real gap."]}, "run_times": {"this_property": ["Our DFT code, r²SCAN single point, 2 runs (5 atoms): 6 s (5×5×5 k-mesh) and 9 s (686 k-points) on 4 vCPUs (AMD EPYC).", "Our DFT code, r²SCAN single point with band energies, 4 runs (5 atoms): from 5 s (128 k-points, bands at 4 k-points) to 22 s (500 k-points, bands at 204 k-points) on 4 vCPUs (AMD EPYC), summing to 47 s.", "Our DFT code, HSE06 single point (5 atoms, 108 k-points): 8 s on 16 vCPUs (AMD EPYC).", "Our DFT code, HSE06 single point with band energies, 3 runs (5 atoms, 108 k-points, bands at 2 k-points): 16 to 23 s each on 16 vCPUs (AMD EPYC), summing to 59 s.", "Our DFT code, r²SCAN DFPT permittivity and Born charges with their ground state (5 atoms, 54 k-points): 31 s on 4 vCPUs (AMD EPYC).", "Our DFT code, r²SCAN DFPT Γ-point phonons with their ground state (5 atoms, 54 k-points): 1.8 min on 4 vCPUs (AMD EPYC).", "pydefect, finite-size charge corrections, 149 runs: 2 to 5 s each on 4 vCPUs, summing to 5.8 min.", "Its runs, timed or not, include those on the perfect crystal, and any on an element, but not those behind its hull of competing phases."]}}